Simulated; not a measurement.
{"formula": "BaPt4Au8", "space_group": "I4/mmm", "property": "Mössbauer parameters", "of": {"nucleus": "197Au"}, "method": {"name": "r²SCAN", "program": "dft", "known_error": "Those of linear gold(I) were 11 to 38% too small, and those of square-planar gold(III) up to 1.9 mm/s off, most of all where the measured one is near zero."}, "notes": ["Spin–orbit coupling is left out, which can move the gradients at and beside Pt and Au. In our tests it moved some heavy elements' by next to nothing, and Bi's in Bi₂Se₃ by over half.", "Where the asymmetry is near 1, the signs and Vzz's axis say little."], "structure": {"cell": {"a": 9.381, "c": 5.565}, "sites": [["Ba", "2a", 0, 0, 0], ["Pt", "8f", 0.25, 0.25, 0.25], ["Au", "8i", 0.3435, 0, 0], ["Au", "8j", 0.2735, 0.5, 0]], "relaxed_in": "r²SCAN", "starting_structure": "a calculated one from the Alexandria database"}, "values": {"sites": {"Au1": {"isomer_shift_mm_per_s": null, "quadrupole_splitting_mm_per_s": 1.92, "Vzz_1e21_V_per_m2": 15.7, "asymmetry": 1.0}, "Au2": {"isomer_shift_mm_per_s": null, "quadrupole_splitting_mm_per_s": -2.63, "Vzz_1e21_V_per_m2": -24.5, "asymmetry": 0.28, "Vzz_axis": "at right angles to c"}}}, "ground_state": {"method": "r²SCAN", "program": "dft", "energy_above_hull_meV_per_atom": 21, "magnetic_order": "none"}, "notes_on_the_results": {"notes": ["The parameters are for atoms at rest. Velocities are for the γ ray of 77.3 keV. The splitting has the sign of eQVzz, for the ground level's tabulated quadrupole moment Q of +547 mb (Stone, IAEA, INDC(NDS)-0833, 2021). A site's number counts its element's sites in the structure's order.", "At Au1 the isomer shift comes out as −0.25 mm/s.", "At Au1 the asymmetry is so near 1 that the quadrupole splitting and Vzz have no sign.", "At Au2 the isomer shift comes out as +1.15 mm/s.", "By Löwdin's projections in the DFT code, Au1's d orbitals hold 9.76 electrons, and dxy + dx²−y² − (dxz + dyz)/2 − dz² is +0.05, with z along the axis of Vzz; Au2's d orbitals hold 9.70 electrons, and dxy + dx²−y² − (dxz + dyz)/2 − dz² is +0.07, with z along the axis of Vzz. These counts move charge from anions to cations, so they compare only between sites with like neighbours, and to about 0.03 electron. A positive imbalance makes Vzz more positive, but uneven p orbitals, which aren't counted, often outweigh it.", "The isomer shift is against a source in Pt, from the density at the nucleus by a straight line that is fitted to the measured shifts of 12 sites. It misses those by nearly a fifth of their range, so the shift isn't given as a value."]}, "run_times": {"this_property": ["r²SCAN single point with electric field gradients (13 atoms, 768 k-points): 94 s on 4 vCPUs (Intel Xeon).", "r²SCAN single point with electric field gradients on a coarser k-mesh as a check (13 atoms, 360 k-points): 34 s on 4 vCPUs (Intel Xeon).", "r²SCAN single point (13 atoms, 360 k-points): 75 s on 4 vCPUs (Intel Xeon).", "Together these used 14 vCPU-minutes."]}}